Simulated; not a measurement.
{"formula": "Ti6Si2B", "space_group": "P-62m", "property": "shifts of the vibrations at Γ with pressure", "method": {"name": "harmonic modes at Γ, from force constants by perturbation theory in r²SCAN, in cells with 2% less and more volume, with the shape and atoms relaxed", "program": "The DFT code, with our own scripts for the modes and their slopes", "known_error": "In our only test on a metal, Sb, the slope was nearly twice the measured one, while in 14 insulators without moments, half of 62 measured slopes, all under 10 cm⁻¹ per GPa, were met within 0.4."}, "notes": ["A Grüneisen parameter is −d ln ν/d ln V, and a slope is that times the frequency over the bulk modulus, both at zero pressure and 0 K.", "In our tests on 20 non-magnetic metals in r²SCAN, 1.5 times the k-points along each axis changed the highest line's Grüneisen parameter by 3% or less in 18, and by 10 and 14% in the other two.", "In our tests, two codes' Grüneisen parameters differed by up to 0.15 for lines above 170 cm⁻¹, and mostly by up to 0.4 for those from 90 to 150, and none under 90 was compared.", "The k-points can move a metal's low modes far: in our tests a denser mesh raised one by half in one metal, and made a large imaginary one real in another."], "caution": "Some of these results are doubtful; see the notes after them.", "structure": {"cell": {"a": 6.771, "c": 3.305}, "sites": [["Ti", "3f", 0.2386, 0, 0], ["Ti", "3g", 0.5998, 0, 0.5], ["Si", "2c", "1/3", "2/3", 0], ["B", "1b", 0, 0, 0.5]], "relaxed_in": "r²SCAN", "starting_structure": "a measured one from the Crystallography Open Database"}, "values": {"highest_mode_slope_cm-1_per_GPa": 4.9, "highest_mode_gruneisen_parameter": 1.27, "least_gruneisen_parameter_of_modes_from_50_cm-1": 0.74, "modes": [{"frequency_cm-1": 198, "symmetry": "E′", "allowed_in": "Raman and infrared", "gruneisen_parameter": 1.05, "slope_cm-1_per_GPa": 1.3, "kinetic_energy_and_motion": "Ti 81%, Si 17%"}, {"frequency_cm-1": 213, "symmetry": "A1′", "allowed_in": "Raman", "gruneisen_parameter": 1.33, "slope_cm-1_per_GPa": 1.8, "kinetic_energy_and_motion": "Ti 100%"}, {"frequency_cm-1": 219, "symmetry": "E″", "allowed_in": "Raman", "gruneisen_parameter": 0.86, "slope_cm-1_per_GPa": 1.2, "kinetic_energy_and_motion": "Ti 100%"}, {"frequency_cm-1": 223, "symmetry": "A2″", "allowed_in": "infrared", "gruneisen_parameter": 0.74, "slope_cm-1_per_GPa": 1.1, "kinetic_energy_and_motion": "Ti 67%, Si 30%"}, {"frequency_cm-1": 226, "symmetry": "A2′", "allowed_in": "neither Raman nor infrared", "gruneisen_parameter": 1.39, "slope_cm-1_per_GPa": 2.0, "kinetic_energy_and_motion": "Ti 100%"}, {"frequency_cm-1": 241, "symmetry": "E′", "allowed_in": "Raman and infrared", "gruneisen_parameter": 1.05, "slope_cm-1_per_GPa": 1.6, "kinetic_energy_and_motion": "Ti 81%"}, {"frequency_cm-1": 265, "symmetry": "E″", "allowed_in": "Raman", "gruneisen_parameter": 1.43, "slope_cm-1_per_GPa": 2.4, "kinetic_energy_and_motion": "Ti 100%"}, {"frequency_cm-1": 273, "symmetry": "A2′", "allowed_in": "neither Raman nor infrared", "gruneisen_parameter": 1.54, "slope_cm-1_per_GPa": 2.7, "kinetic_energy_and_motion": "Ti 100%"}, {"frequency_cm-1": 278, "symmetry": "A1″", "allowed_in": "neither Raman nor infrared", "gruneisen_parameter": 1.28, "slope_cm-1_per_GPa": 2.3, "kinetic_energy_and_motion": "Si 100%"}, {"frequency_cm-1": 289, "symmetry": "E′", "allowed_in": "Raman and infrared", "gruneisen_parameter": 1.42, "slope_cm-1_per_GPa": 2.6, "kinetic_energy_and_motion": "Ti 84%, Si 15%"}, {"frequency_cm-1": 325, "symmetry": "A1′", "allowed_in": "Raman", "gruneisen_parameter": 1.09, "slope_cm-1_per_GPa": 2.2, "kinetic_energy_and_motion": "Ti 100%"}, {"frequency_cm-1": 333, "symmetry": "A2″", "allowed_in": "infrared", "gruneisen_parameter": 1.62, "slope_cm-1_per_GPa": 3.4, "kinetic_energy_and_motion": "Si 54%, Ti 46%"}, {"frequency_cm-1": 383, "symmetry": "E′", "allowed_in": "Raman and infrared", "gruneisen_parameter": 1.48, "slope_cm-1_per_GPa": 3.6, "kinetic_energy_and_motion": "Si 68%, Ti 30%"}, {"frequency_cm-1": 389, "symmetry": "E′", "allowed_in": "Raman and infrared", "gruneisen_parameter": 1.69, "slope_cm-1_per_GPa": 4.2, "kinetic_energy_and_motion": "Si 72%, Ti 26%"}, {"frequency_cm-1": 469, "symmetry": "E′", "allowed_in": "Raman and infrared", "gruneisen_parameter": 1.43, "slope_cm-1_per_GPa": 4.3, "kinetic_energy_and_motion": "B 83%, Ti 16%; stretches Ti–B"}, {"frequency_cm-1": 604, "symmetry": "A2″", "allowed_in": "infrared", "gruneisen_parameter": 1.27, "slope_cm-1_per_GPa": 4.9, "kinetic_energy_and_motion": "B 94%; stretches Ti–B"}], "bulk_modulus_GPa": 157, "percent_change_of_axes_for_1_percent_of_volume": {"a": 0.3, "c": 0.4}}, "ground_state": {"method": "r²SCAN", "program": "dft", "energy_above_hull_meV_per_atom": 0, "magnetic_order": "none"}, "notes_on_the_results": {"notes": ["If it's really a metal, free electrons largely hide the infrared lines.", "A separate calculation of its harmonic spectrum, by frozen waves, found no imaginary mode at its own wavevectors."]}, "run_times": {"this_property": ["r²SCAN relaxation in a fixed cell, 5 runs (9 atoms, 960 k-points): from 9 s (1 step) to 13 s (3 steps) on 16 vCPUs (AMD EPYC), summing to 55 s.", "r²SCAN DFPT Γ-point phonons with their ground state, 3 runs (9 atoms, 960 k-points): 9.8 to 13 min each on 16 vCPUs (AMD EPYC), summing to 35 min.", "Together these used 9.5 vCPU-hours."]}}